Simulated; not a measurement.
{"material": "amorphous Nb₅₁Bi₄₀Hf₉ oxide", "family": "optical oxide films and glasses", "design": {"base": "Nb", "second": "Hf", "second_percent": 9, "third": "Bi", "third_percent": 40, "fourth": null, "fourth_percent": 0}, "nominal_atomic_percent": {"Bi": 13.09, "Hf": 2.95, "Nb": 16.69, "O": 67.27}, "method": "One cell of this glass, which learned potentials quenched from the melt and DFT then relaxed. One cell's values scatter about the glass's. Springs kept the hot anions from pairing. So fast a quench leaves more disorder than a real glass has, and the composition may really crystallise or unmix. VASP then calculated the cells in r²SCAN+rVV10 at one k-point, without spin. A cell counts as relaxed if no force is over 0.15 eV/Å. A learned potential proposes how the ions follow a strain or a field, and directions in which it slides are pinned. That can leave one cell's modulus a fifth too high. The moduli are Voigt's averages, an upper bound. Neighbours are counted within 1.32 times the cation's usual distance to its three nearest anions, and their means are over the cations. The mean bond length averages each kind of bond's median. The formation energy is from the elements' crystals and molecules, whose runs had their own cutoff and k-meshes, with no correction. The electrons' responses are plain r²SCAN's. The spectrum is of independent electrons on a finer mesh, with the empty bands raised by HSE06's shift. Tauc's line is fitted where α is 30,000 to 200,000 per cm, and no gap is given where it ends well below the cells' lowest transitions. The index is at 633 nm, from ε∞ in a finite field, with that spectrum's dispersion.", "check_against_measurements": {"summary": "Against measurements on dense films and bulk glasses of oxides and oxynitrides, this method's mean error, and its root-mean-square error in a change, were: density 1% low and 5% (45 cases); Young's modulus 18% low and 21% (29 cases); index 1% high and 3% (34 cases); dielectric constant κ 3% low and 37% (76 cases); Tauc gap 13% low and 23% (31 cases, and 1 with no value). Over amorphous materials of all sorts, they were 1% high and 2% for 50 bond lengths, and 1% high and 13% for 53 coordination numbers. No formation energy or thermal conductivity was compared.", "properties": {"density": {"bar": "met", "least_change_taken_as_resolved": "12%"}, "Young's modulus": {"bar": "missed, with an error in a change of 21% (23% among films), against a bar of 11% and 64% for predicting no change", "least_change_taken_as_resolved": "26%"}, "refractive index": {"bar": "missed, with an error in a change of 4.1% among films, against a bar of 3.5% and 19% for predicting no change", "least_change_taken_as_resolved": "7%"}, "dielectric constant κ": {"bar": "missed, with an error in a change of 37% (45% among films), against a bar of 15% and 90% for predicting no change", "least_change_taken_as_resolved": "57%"}, "Tauc gap": {"bar": "missed, with an error in a change of 23%, against a bar of 9% and 39% for predicting no change", "least_change_taken_as_resolved": "26%"}, "mean bond length": {"bar": "missed, with an error in a change of 2.7% among films, against a bar of 2% and 22% for predicting no change", "least_change_taken_as_resolved": "4%"}, "mean coordination number": {"bar": "missed, with an error in a change of 13% (15% among films), against a bar of 10% and 69% for predicting no change", "least_change_taken_as_resolved": "17%"}}}, "atoms_in_the_cell": {"Bi": 13, "Hf": 3, "Nb": 17, "O": 68}, "density_g_per_cm3": 6.333, "youngs_modulus_gpa": 68.728, "mean_coordination": 5.758, "mean_bond_length_angstrom": 2.117, "formation_energy_ev_per_atom": -2.454, "bulk_modulus_gpa": 52.54, "shear_modulus_gpa": 26.806, "failures": [], "structure_from_the_learned_potential": {"cubic_cell_side_angstrom": 11.65, "positions_angstrom": {"Bi": [[11.344, 3.986, 5.49], [1.537, 4.824, 2.723], [2.484, 4.502, 8.272], [0.025, 0.075, 7.694], [11.322, 2.052, 1.925], [2.9, 2.06, 5.748], [5.435, 8.209, 7.746], [8.268, 1.918, 8.16], [9.243, 7.035, 7.476], [4.8, 1.02, 8.823], [4.177, 6.415, 10.863], [6.206, 1.724, 0.519], [7.801, 4.972, 10.222]], "Hf": [[6.35, 3.285, 4.448], [10.138, 5.854, 1.075], [9.62, 0.47, 10.885]], "Nb": [[9.377, 1.137, 4.921], [8.796, 10.628, 1.972], [9.435, 9.699, 5.136], [2.667, 2.775, 11.525], [6.447, 4.874, 1.634], [4.613, 6.56, 4.472], [10.881, 3.333, 10.089], [6.415, 8.616, 3.053], [5.939, 11.468, 5.408], [6.004, 4.8, 7.268], [7.261, 8.785, 10.994], [1.465, 7.932, 8.234], [1.359, 8.154, 1.106], [1.039, 7.702, 4.754], [10.382, 8.901, 10.515], [3.011, 10.348, 6.666], [8.125, 6.056, 4.12]], "O": [[4.634, 7.944, 3.163], [5.947, 10.207, 3.817], [6.765, 7.453, 4.643], [10.444, 1.544, 9.305], [5.662, 1.358, 4.434], [10.105, 2.333, 0.077], [3.557, 11.113, 8.34], [2.13, 6.716, 9.44], [0.52, 4.013, 8.97], [1.262, 8.446, 2.974], [7.633, 0.284, 2.026], [2.423, 2.99, 1.651], [6.52, 7.063, 10.971], [2.792, 6.509, 4.545], [6.073, 9.715, 10.093], [1.695, 0.328, 6.354], [10.634, 1.932, 6.111], [0.553, 6.521, 1.004], [5.988, 3.015, 2.258], [9.353, 6.225, 5.539], [8.517, 8.791, 6.499], [0.99, 2.298, 10.937], [9.844, 2.171, 3.443], [7.359, 6.203, 7.896], [3.33, 2.326, 7.931], [4.892, 5.434, 8.653], [0.874, 3.167, 3.936], [8.78, 10.195, 11.568], [6.111, 0.614, 7.166], [9.533, 6.342, 2.925], [9.852, 11.18, 3.676], [3.312, 8.512, 7.852], [7.888, 11.288, 5.297], [4.95, 6.581, 6.349], [8.23, 5.118, 0.755], [11.356, 8.01, 9.209], [10.287, 4.982, 10.829], [5.013, 3.628, 6.079], [7.973, 2.311, 5.353], [9.229, 3.677, 8.977], [5.064, 9.725, 6.357], [10.248, 11.632, 1.178], [7.745, 4.365, 3.288], [6.426, 3.722, 11.426], [3.89, 11.579, 5.48], [10.995, 8.655, 5.054], [0.97, 6.96, 6.757], [10.21, 11.118, 6.206], [7.108, 4.897, 5.602], [6.694, 3.389, 8.357], [6.997, 9.252, 1.323], [9.798, 7.705, 0.276], [8.479, 9.165, 3.437], [0.366, 9.29, 0.022], [4.098, 1.569, 11.33], [11.322, 4.25, 1.779], [7.837, 1.106, 10.178], [5.123, 4.967, 3.682], [3.06, 4.358, 10.611], [10.553, 10.667, 9.779], [2.265, 9.036, 5.433], [0.361, 6.001, 4.245], [8.656, 8.436, 9.635], [1.517, 3.648, 6.456], [3.052, 7.935, 0.494], [6.905, 6.626, 2.372], [1.182, 9.848, 7.766], [4.78, 5.44, 1.023]]}}, "structure_relaxed_by_dft": {"cubic_cell_side_angstrom": 11.578, "positions_angstrom": {"Bi": [[11.203, 3.981, 5.325], [1.597, 4.809, 2.662], [2.416, 4.527, 8.136], [0.059, 0.172, 7.666], [11.306, 2.019, 1.887], [2.815, 2.095, 5.592], [5.472, 8.16, 7.722], [8.177, 1.867, 8.072], [9.222, 6.968, 7.503], [4.741, 1.168, 8.739], [4.129, 6.37, 10.761], [6.158, 1.642, 0.504], [7.713, 4.932, 10.141]], "Hf": [[6.321, 3.235, 4.421], [10.078, 5.827, 1.069], [9.528, 0.474, 10.828]], "Nb": [[9.361, 1.099, 4.917], [8.769, 10.541, 1.966], [9.38, 9.616, 5.153], [2.633, 2.744, 11.393], [6.404, 4.809, 1.633], [4.617, 6.492, 4.441], [10.764, 3.334, 10.008], [6.386, 8.551, 3.031], [5.913, 11.388, 5.394], [5.937, 4.778, 7.221], [7.222, 8.7, 10.912], [1.485, 7.921, 8.205], [1.372, 8.128, 1.107], [1.064, 7.646, 4.75], [10.346, 8.873, 10.453], [3.001, 10.326, 6.659], [8.077, 6.026, 4.12]], "O": [[4.601, 7.886, 3.138], [5.914, 10.145, 3.802], [6.673, 7.408, 4.667], [10.309, 1.545, 9.249], [5.628, 1.332, 4.387], [9.996, 2.336, 0.09], [3.517, 11.117, 8.304], [2.09, 6.754, 9.487], [0.499, 3.986, 8.903], [1.233, 8.405, 2.977], [7.634, 0.296, 2.024], [2.485, 2.975, 1.599], [6.51, 6.966, 10.903], [2.786, 6.462, 4.516], [6.003, 9.571, 9.972], [1.647, 0.3, 6.195], [10.593, 1.903, 6.132], [0.574, 6.483, 0.987], [5.994, 2.95, 2.262], [9.326, 6.175, 5.523], [8.446, 8.709, 6.51], [0.924, 2.275, 10.873], [9.845, 2.158, 3.456], [7.297, 6.167, 7.879], [3.189, 2.378, 7.834], [4.872, 5.44, 8.652], [0.939, 3.103, 3.865], [8.719, 10.141, 11.471], [6.134, 0.637, 7.139], [9.482, 6.296, 2.918], [9.831, 11.075, 3.672], [3.333, 8.481, 7.844], [7.871, 11.196, 5.275], [4.881, 6.505, 6.334], [8.163, 5.076, 0.765], [11.265, 7.954, 9.127], [10.164, 4.995, 10.732], [4.95, 3.594, 6.032], [7.946, 2.277, 5.35], [9.168, 3.683, 8.837], [5.048, 9.695, 6.32], [10.231, 11.53, 1.164], [7.722, 4.325, 3.292], [6.35, 3.653, 11.367], [3.891, 0.01, 5.503], [10.941, 8.574, 5.094], [0.997, 6.89, 6.747], [10.167, 11.036, 6.221], [7.062, 4.867, 5.595], [6.605, 3.355, 8.322], [6.973, 9.193, 1.301], [9.733, 7.698, 0.315], [8.43, 9.069, 3.446], [0.385, 9.254, 11.575], [4.035, 1.507, 11.164], [11.28, 4.223, 1.741], [7.718, 1.101, 10.164], [5.098, 4.892, 3.632], [3.033, 4.335, 10.509], [10.484, 10.625, 9.695], [2.28, 8.964, 5.44], [0.372, 5.941, 4.198], [8.607, 8.348, 9.56], [1.447, 3.708, 6.35], [3.067, 7.92, 0.536], [6.872, 6.587, 2.392], [1.18, 9.824, 7.755], [4.748, 5.399, 1.025]]}}, "run_times": ["melt and quench on the learned potential PET-MAD-S 1.6 (with VASP's single points, to correct its pressure), 6 runs (100 to 101 atoms): 10,911 to 14,157 s each on 4 vCPUs (AMD EPYC, Intel Xeon).", "r²SCAN+rVV10 relaxation in VASP, 6 runs (100 to 101 atoms): 651 to 1,829 s each on 16 vCPUs (AMD EPYC, Intel Xeon).", "r²SCAN response to a field in VASP, with no result, 2 runs: 6,465 to 8,384 s each on 16 vCPUs (AMD EPYC).", "r²SCAN+rVV10 elastic constants in VASP, 6 runs (100 to 101 atoms): 1,032 to 2,048 s each on 16 vCPUs (AMD EPYC, Intel Xeon).", "HSE06 levels in VASP, 4 runs (100 to 101 atoms): 288 to 379 s each on 16 vCPUs (AMD EPYC, Intel Xeon).", "r²SCAN optical spectrum in VASP, 4 runs (100 to 101 atoms): 1,030 to 1,299 s each on 16 vCPUs (AMD EPYC).", "r²SCAN response to a field in VASP, 2 runs (101 atoms): 1,422 to 8,030 s each on 16 vCPUs (AMD EPYC, Intel Xeon).", "r²SCAN response to a field in VASP (again, by damped steps, as the Born charges had missed their sum rule), with no result: 6,244 s on 16 vCPUs (Intel Xeon).", "r²SCAN response to a field in VASP (again, by damped steps, as the Born charges had missed their sum rule) (101 atoms): 3,561 s on 16 vCPUs (Intel Xeon).", "r²SCAN+rVV10 force constants in VASP (101 atoms): 770 s on 16 vCPUs (Intel Xeon)."]}